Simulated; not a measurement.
{"formula": "La2Zn5Pb", "space_group": "Cmcm", "property": "plasma frequency and Fermi velocity", "method": {"name": "r²SCAN", "program": "The DFT code and BoltzTraP2 26.3.1", "known_error": "In our tests on 28 metals, its plasma frequencies missed the measured ones by 13% in the median and were mostly too high, most of all in the magnets Fe and FeSn, at 1.7 and 2.6 times the measured."}, "notes": ["BoltzTraP2 interpolated the bands from 5128 irreducible k-points. The sums over the Fermi surface are at 300 K, without spin–orbit coupling. The plasma frequency is Drude's, unscreened. All electrons are taken to have one mean free path λ, which isn't calculated. Correlations that make electrons heavier are left out."], "structure": {"cell": {"a": 4.544, "b": 16.863, "c": 9.163}, "sites": [["La", "4a", 0, 0, 0], ["La", "4c", 0, 0.207, 0.25], ["Zn", "4c", 0, 0.3935, 0.25], ["Zn", "8f", 0, 0.1849, 0.6103], ["Zn", "8f", 0, 0.3408, 0.5111], ["Pb", "4c", 0, 0.556, 0.25]], "relaxed_in": "r²SCAN", "starting_structure": "a measured one from the Crystallography Open Database"}, "values": {"plasma_frequency_eV": 2.79, "rms_fermi_velocity_1e5_m_per_s": 3.68, "resistivity_times_mean_free_path_1e-16_ohm_m2": 27.0, "lowest_plasma_frequency_eV": 1.9, "highest_plasma_frequency_eV": 3.65, "resistivity_times_mean_free_path_along_best_axis_1e-16_ohm_m2": 16.6, "resistivity_times_mean_free_path_along_worst_axis_1e-16_ohm_m2": 51.8}, "ground_state": {"method": "r²SCAN", "program": "dft", "energy_above_hull_meV_per_atom": 8, "magnetic_order": "none"}, "notes_on_the_results": {"notes": ["The plasma frequency is 3.65 eV along a, 2.55 along c and 1.90 along b, with a root mean square of 2.79. On their own k-mesh, these sums have 0.48 states per eV and atom at the Fermi level.", "The resistivity times λ is 16.6 × 10⁻¹⁶ Ω m² along a, 31.7 along c and 51.8 along b, with a harmonic mean of 27.0."]}, "run_times": {"this_property": ["r²SCAN single point with band energies, 13 runs (16 atoms, 144 k-points): from 14 s (bands at 56 k-points) to 2.6 min (bands at 1,848 k-points) on 16 vCPUs (AMD EPYC), summing to 15 min.", "BoltzTraP2, band interpolation and Boltzmann transport, 5 runs (16 atoms, 6 bands): from 2 s (56 irreducible k-points) to 15 s (1,848 irreducible k-points) on 4 vCPUs (AMD EPYC), summing to 25 s.", "BoltzTraP2, band interpolation and Boltzmann transport (16 atoms, 6 bands, 5,128 irreducible k-points): 81 s on 32 vCPUs (Intel Xeon).", "Together these used 4.8 vCPU-hours."]}}